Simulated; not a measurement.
{"formula": "Ge3TeSe2", "space_group": "Cmc2_1", "property": "band gap", "method": {"name": "HSE06, without phonons or spin–orbit coupling, but for the values that name the coupling", "program": "dft", "known_error": "In our tests on 27 semiconductors to which it gave under 1 eV, HSE06 missed the measured gap by 0.2 eV on average."}, "notes": ["HSE06's band edges were sought on its k-mesh, at points where the ground state's bands lie at or near their edges, and where its own levels pointed to a narrower gap. So a place that symmetry doesn't fix is usually taken from those bands, and is only rough.", "The change that spin–orbit coupling makes to the gap is from HSE06 made self-consistent with it.", "Coordinates of k are in the reciprocal axes of the conventional cell."], "values": {"band_gap_eV": 0.72, "gap_type": "indirect", "valence_top_at": "near k = (0.58, 0, 0)", "conduction_bottom_at": "zone-boundary point k = (1, 0, 0)", "least_direct_gap_eV": 0.97, "least_direct_gap_at": "near k = (0.85, 0, 0)", "band_gap_with_spin_orbit_eV": 0.7, "least_direct_gap_with_spin_orbit_eV": 0.93}, "structure": {"cell": {"a": 11.154, "b": 11.047, "c": 5.984}, "sites": [["Ge", "4a", 0, 0.18, 0], ["Ge", "8b", 0.174, 0.3274, 0.4691], ["Te", "4a", 0, 0.1556, 0.5239], ["Se", "8b", 0.1665, 0.3332, 0.0278]], "relaxed_in": "r²SCAN+rVV10", "starting_structure": "a calculated one from the Alexandria database"}, "ground_state": {"method": "r²SCAN+rVV10", "program": "dft", "energy_above_hull_meV_per_atom": 149, "band_gap_eV": 0.31, "band_gap_with_spin_orbit_eV": 0.29, "magnetic_order": "none"}, "notes_on_the_results": {"notes": ["At their nearest, the two edges' k-points lie 0.23 Å⁻¹ apart.", "The remaining notes are on the crystal's structure and ground state.", "Another structure of this formula, one from OQMD in space group P3m1, lies 94 meV per atom below the crystal."]}, "run_times": {"this_property": ["HSE06 single point with band energies, 2 runs (12 atoms): 30 s (3×3×3 k-mesh, bands at 3 k-points) and 43 s (54 k-points, bands at 5 k-points) on 16 vCPUs (AMD EPYC).", "HSE06+SOC single point with band energies (12 atoms, 3×3×3 k-mesh, bands at 3 k-points): 2.4 min on 32 vCPUs (AMD EPYC).", "Together these used 96 vCPU-minutes."]}}